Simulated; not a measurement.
{"formula": "BaLaAg4", "space_group": "Pmmm", "property": "electric field gradients and quadrupole couplings", "method": {"name": "r²SCAN", "program": "dft", "known_error": "In our tests on 74 crystals, 83 quadrupole couplings of various elements lay typically 10% from the measured ones, and within 25% four times in five, though small ones can be far off."}, "caution": "Some of these results are doubtful; see the notes after them.", "values": {"sites": null}, "structure": {"cell": {"a": 3.975, "b": 4.831, "c": 8.41}, "sites": [["Ba", "1a", 0, 0, 0], ["La", "1g", 0, 0.5, 0.5], ["Ag", "2s", 0.5, 0, 0.3391], ["Ag", "2t", 0.5, 0.5, 0.1744]], "relaxed_in": "r²SCAN", "starting_structure": "a calculated one from the Alexandria database"}, "ground_state": {"method": "r²SCAN", "program": "dft", "energy_above_hull_meV_per_atom": 40, "magnetic_order": "none"}, "notes_on_the_results": {"notes": ["The gradients are for atoms at rest. Vzz is the tensor's principal value of largest size, in 10²¹ V/m², and η its asymmetry. C_Q is the size of eQVzz/h, for ¹³⁹La, which has spin 7/2 and Q = +206 mb (Stone, IAEA, INDC(NDS)-0833, 2021). A site's number counts its element's sites in the structure's order. None is given as a value, since a gradient at La didn't settle.", "The gradient at La didn't settle, since its Vzz of about +0.54 changes by 0.15 on a coarser mesh of k-points.", "Vzz at other sites: Ba +6.54, Ag1 +8.62, Ag2 +9.42.", "At another element's site that isn't called unsure, a coarser mesh of k-points may change the gradient by up to a quarter, or by 0.04 × 10²¹ V/m² where it is small."]}, "run_times": {"this_property": ["r²SCAN single point with electric field gradients (6 atoms, 2,352 k-points): 18 s on 16 vCPUs (AMD EPYC).", "r²SCAN single point with electric field gradients (6 atoms, 1,120 k-points): 29 s on 4 vCPUs (AMD EPYC).", "Together these used 6.7 vCPU-minutes."]}}